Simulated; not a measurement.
{"material": "amorphous SiO₂/largely crystalline HfO₂ with an oxide layer of 75% Na and 25% Ta", "family": "dipole layers between amorphous silica and largely crystalline hafnia", "design": {"dopant": "Na", "codopant": "Ta", "share": 25}, "added_cations_1e14_per_cm2": {"Na": 5.44, "Ta": 1.81}, "method": "Learned potentials made this structure. NEP89 quenched the two films, and PET-MAD relaxed them, and then, with every mass set to 25 u, melted the middle of the stack at 5000 K, held it at 3200 K for 4.5 ps, cooled it to 1400 K in 9 ps and then to 100 K, and relaxed it. r²SCAN at 500 eV (PAW, Γ point, dipole correction) then relaxed it for up to 12 steps, towards 0.12 eV/Å. Atoms tagged 0 stayed where the potentials put them, and those tagged 2 moved as one body. The undoped stacks' and crystalline oxides' values were calculated beforehand in the DFT code, with the same PAW files. A threshold shift is the vacuum step of a blank, which is the same stack with a layer of HfO₂, less this stack's.", "check_against_measurements": "This method missed its check: for six elements, differences between mean shifts were 0.32 V off, where 0.25 was allowed and predicting no change gives 0.44. That supports a large change's direction, and not its size. The other quantities are unchecked. No measured shift was compared for Na.", "limits": "There is no silicon channel, gate metal or fixed charge, and the layer was put at the interface by hand. The potentials have no explicit long-range electrostatics. PET-MAD's energies favour large dipoles more than r²SCAN's do, so it probably exaggerates differences between layers. The slab's free faces can set its gap. The melt's height is fixed by an assumed volume for each oxide, which the added thickness mostly repeats.", "note": "This is one small glass. Its step scatters from glass to glass by 0.6 to 1.2 V, depending on the layer, so only the mean of many is a prediction. A state's shares are as the DFT code divides it among the atoms, and another division would give other shares.", "zero_of_the_shifts": "The blank only adds HfO₂ to HfO₂, which should shift nothing, yet its vacuum step lies 0.26 ± 0.05 V from that of the stack with no layer, for an unknown cause. So the zero of these shifts is unsure by about that much, and those from the blank were mostly more negative than the measured ones.", "threshold_shift_of_all_cells_V": {"mean": -1.334, "standard_error": 0.088, "cells": 127, "mean_from_the_stack_with_no_layer": -1.066}, "r2SCAN": {"vacuum_step_hafnia_less_silica_eV": -1.246, "slab_gap_eV": 3.85, "highest_filled_state_shares": {"Si": 0.05, "O": 0.94, "Hf": 0.0, "Na": 0.01, "Ta": 0.0}, "lowest_empty_state_shares": {"Si": 0.0, "O": 0.39, "Hf": 0.61, "Na": 0.0, "Ta": 0.0}, "threshold_shift_V": -0.595, "largest_force_left_eV_per_angstrom": 0.154, "dopants": {"Na": {"effective_coordination_number": 4.71, "oxygen_bond_angstrom": 2.386, "share_of_its_oxygens_on_Si": 0.45, "share_of_its_oxygens_on_Hf": 0.69}, "Ta": {"effective_coordination_number": 4.85, "oxygen_bond_angstrom": 1.927, "share_of_its_oxygens_on_Si": 0.0, "share_of_its_oxygens_on_Hf": 1.0}}, "Si_O_Si_bridges": 44, "oxygens_on_one_Si": 8, "O_O_bonds": 0}, "structure_from_the_learned_potentials": {"cell_angstrom": [10.5, 10.5, 29.0], "elements": "Si O O O O Si Si O O O Si O Si O O Si Si O Si Si O O O O O O O Si O O Si O O O O O O O Si O Si Si O O Si O Si O O O O Si O O O O Si O O O Si O O Si O O Si O O Si Si Si O O O O Hf O O Hf Hf O O O O O Hf O O O O O Hf O O O Hf O O O O O O Hf O O Hf Hf Hf O O O O O Hf O O Hf Hf Hf O O Hf O O Hf O O O O Hf Hf O O Hf O Hf O Hf Hf O Hf Hf O Na O Ta O Na O O Na O Na O Na O O Na Ta", "tags": "1111101001001000110101010100110100111100100110101001001000011110010110111121112112111211121211222122111121221212211111122222212121221122221222221111111111111111", "positions_angstrom": [[7.241, 3.506, 12.505], [6.792, 10.194, 10.783], [5.13, 8.574, 10.027], [8.594, 9.756, 12.635], [7.965, 4.928, 12.807], [1.683, 9.349, 6.163], [9.13, 6.947, 9.852], [3.358, 4.165, 8.758], [4.925, 0.256, 5.92], [8.307, 8.15, 10.491], [9.61, 0.079, 6.347], [5.833, 0.377, 8.387], [2.853, 2.022, 11.622], [0.012, 7.313, 9.039], [5.95, 8.423, 5.591], [5.747, 9.278, 8.657], [8.74, 2.414, 10.189], [1.354, 2.548, 11.386], [7.364, 8.308, 6.435], [4.599, 3.14, 13.915], [2.105, 6.207, 8.006], [0.093, 4.376, 12.607], [8.967, 1.576, 6.169], [7.838, 2.377, 13.416], [4.511, 8.769, 7.712], [4.358, 7.509, 12.424], [7.072, 8.589, 8.018], [4.584, 9.181, 6.118], [9.394, 1.202, 11.047], [2.879, 0.457, 12.012], [1.116, 0.447, 8.468], [3.324, 2.933, 12.872], [8.209, 4.13, 6.859], [3.106, 8.949, 5.44], [6.799, 8.083, 12.744], [2.582, 8.51, 10.943], [7.406, 3.024, 10.948], [5.006, 1.723, 14.456], [8.014, 2.541, 7.091], [8.266, 6.064, 8.76], [7.512, 9.074, 11.598], [0.682, 6.831, 7.634], [0.907, 7.991, 6.556], [0.553, 9.797, 12.214], [5.37, 8.069, 13.583], [1.533, 2.036, 8.453], [9.777, 0.315, 12.391], [8.243, 2.182, 8.663], [1.545, 5.021, 10.395], [2.145, 10.183, 7.475], [6.48, 2.259, 6.683], [1.864, 9.875, 11.315], [10.131, 0.107, 7.904], [10.202, 5.732, 6.978], [5.695, 3.797, 12.872], [7.892, 6.78, 6.266], [8.597, 5.654, 7.21], [3.987, 2.076, 7.493], [8.492, 9.428, 6.027], [9.606, 6.146, 11.178], [0.583, 3.949, 11.102], [3.772, 6.357, 10.107], [9.848, 3.595, 10.13], [5.31, 1.259, 7.124], [0.48, 10.253, 5.469], [3.632, 2.101, 10.182], [3.064, 2.584, 8.691], [1.321, 10.486, 9.945], [5.227, 7.074, 14.879], [2.675, 5.5, 9.326], [4.022, 7.763, 10.864], [9.455, 5.575, 12.676], [4.411, 7.064, 18.306], [7.568, 0.325, 15.487], [1.996, 9.26, 21.747], [5.292, 1.605, 17.272], [5.319, 1.529, 19.363], [3.718, 5.215, 20.036], [8.995, 9.26, 21.745], [5.511, 5.753, 19.35], [5.641, 0.254, 15.664], [3.747, 8.934, 23.559], [8.362, 2.498, 18.747], [0.817, 2.689, 18.707], [5.096, 9.538, 14.154], [1.992, 1.287, 21.545], [8.688, 1.884, 15.127], [0.254, 5.585, 19.838], [9.499, 0.106, 17.54], [5.496, 4.008, 21.745], [5.74, 3.519, 18.933], [8.996, 4.012, 21.748], [9.677, 6.494, 15.962], [9.528, 8.386, 19.01], [3.745, 1.241, 23.499], [0.244, 6.493, 23.51], [3.747, 10.373, 22.029], [7.755, 7.083, 15.946], [7.246, 6.492, 23.505], [1.997, 4.012, 21.744], [7.667, 3.42, 15.988], [9.004, 5.467, 17.712], [10.345, 2.667, 15.965], [4.261, 3.5, 17.223], [0.248, 3.682, 23.558], [1.79, 10.479, 17.763], [5.495, 7.787, 23.135], [0.245, 10.375, 22.03], [5.966, 7.39, 16.864], [7.244, 3.682, 23.56], [2.552, 2.652, 16.309], [0.245, 8.935, 23.558], [8.993, 1.288, 21.548], [3.865, 0.14, 19.892], [2.092, 6.148, 19.26], [2.644, 4.826, 17.726], [1.611, 7.848, 18.487], [7.567, 4.009, 17.849], [8.869, 6.599, 19.431], [8.995, 7.788, 23.136], [8.997, 6.539, 21.551], [3.747, 6.492, 23.507], [5.495, 2.536, 23.135], [5.493, 1.287, 21.549], [0.245, 1.242, 23.502], [2.041, 1.153, 19.34], [7.244, 8.933, 23.56], [6.949, 7.259, 18.754], [5.493, 6.535, 21.552], [7.019, 0.182, 19.801], [8.996, 2.536, 23.134], [1.995, 7.789, 23.139], [0.713, 5.211, 16.106], [7.432, 5.122, 19.928], [0.246, 5.127, 22.036], [5.497, 9.258, 21.743], [3.746, 5.125, 22.034], [7.246, 1.24, 23.506], [8.894, 0.75, 19.296], [7.246, 5.124, 22.033], [1.994, 6.539, 21.554], [1.996, 2.536, 23.131], [7.247, 10.374, 22.032], [3.745, 3.682, 23.559], [5.333, 8.932, 19.349], [4.352, 4.148, 15.15], [0.363, 9.221, 17.861], [0.271, 0.085, 19.912], [1.279, 2.545, 14.12], [9.689, 6.512, 13.938], [5.586, 9.284, 17.014], [6.552, 5.214, 14.796], [10.496, 8.267, 16.241], [5.795, 1.481, 10.444], [10.076, 1.126, 13.74], [3.007, 6.09, 15.572], [3.518, 2.474, 18.934], [5.794, 5.166, 17.258], [8.468, 8.908, 14.675], [1.105, 3.527, 17.046]]}, "structure_after_r2SCAN": {"cell_angstrom": [10.5, 10.5, 29.0], "elements": "Si O O O O Si Si O O O Si O Si O O Si Si O Si Si O O O O O O O Si O O Si O O O O O O O Si O Si Si O O Si O Si O O O O Si O O O O Si O O O Si O O Si O O Si O O Si Si Si O O O O Hf O O Hf Hf O O O O O Hf O O O O O Hf O O O Hf O O O O O O Hf O O Hf Hf Hf O O O O O Hf O O Hf Hf Hf O O Hf O O Hf O O O O Hf Hf O O Hf O Hf O Hf Hf O Hf Hf O Na O Ta O Na O O Na O Na O Na O O Na Ta", "tags": "1111101001001000110101010100110100111100100110101001001000011110010110111121112112111211121211222122111121221212211111122222212121221122221222221111111111111111", "positions_angstrom": [[7.33, 3.453, 12.465], [6.753, 10.031, 10.451], [4.97, 8.585, 9.992], [8.403, 9.918, 12.518], [7.973, 4.907, 12.815], [1.683, 9.349, 6.163], [9.146, 6.942, 9.82], [3.358, 4.165, 8.758], [4.925, 0.256, 5.92], [8.492, 8.241, 10.424], [9.61, 0.079, 6.347], [5.833, 0.377, 8.387], [2.797, 1.981, 11.604], [0.012, 7.313, 9.039], [5.95, 8.423, 5.591], [5.747, 9.278, 8.657], [8.794, 2.447, 10.138], [1.343, 2.541, 11.286], [7.364, 8.308, 6.435], [4.629, 3.063, 13.812], [2.105, 6.207, 8.006], [0.067, 4.351, 12.554], [8.967, 1.576, 6.169], [8.018, 2.329, 13.32], [4.511, 8.769, 7.712], [4.362, 7.498, 12.434], [7.072, 8.589, 8.018], [4.584, 9.181, 6.118], [9.445, 1.21, 10.951], [2.7, 0.428, 12.094], [1.116, 0.447, 8.468], [3.328, 2.908, 12.814], [8.209, 4.13, 6.859], [3.106, 8.949, 5.44], [6.849, 7.976, 12.478], [2.5, 8.424, 11.05], [7.467, 3.029, 10.901], [4.894, 1.615, 14.377], [8.014, 2.541, 7.091], [8.266, 6.064, 8.76], [7.521, 9.061, 11.423], [0.682, 6.831, 7.634], [0.907, 7.991, 6.556], [0.38, 9.644, 12.076], [5.521, 8.042, 13.448], [1.533, 2.036, 8.453], [9.731, 0.301, 12.288], [8.243, 2.182, 8.663], [1.54, 5.052, 10.395], [2.145, 10.183, 7.475], [6.48, 2.259, 6.683], [1.769, 9.803, 11.314], [10.131, 0.107, 7.904], [10.202, 5.732, 6.978], [5.758, 3.614, 12.761], [7.892, 6.78, 6.266], [8.597, 5.654, 7.21], [3.987, 2.076, 7.493], [8.492, 9.428, 6.027], [9.542, 6.1, 11.124], [0.595, 3.949, 11.07], [3.771, 6.318, 10.142], [9.889, 3.622, 10.045], [5.31, 1.259, 7.124], [0.48, 10.253, 5.469], [3.618, 2.024, 10.177], [3.064, 2.584, 8.691], [1.379, 10.448, 9.922], [5.45, 7.074, 14.764], [2.675, 5.5, 9.326], [3.965, 7.74, 10.879], [9.459, 5.553, 12.617], [4.639, 7.09, 18.237], [7.782, 0.39, 15.397], [2.362, 9.278, 21.504], [5.586, 1.655, 17.072], [5.657, 1.554, 19.141], [4.06, 5.167, 19.805], [9.36, 9.278, 21.502], [5.846, 5.792, 19.19], [5.861, 0.26, 15.516], [4.112, 8.952, 23.317], [8.7, 2.525, 18.466], [1.128, 2.735, 18.516], [5.367, 9.539, 13.982], [2.357, 1.305, 21.302], [8.947, 1.918, 15.029], [0.636, 5.68, 19.564], [9.823, 0.156, 17.282], [5.861, 4.026, 21.503], [6.084, 3.551, 18.727], [9.362, 4.03, 21.506], [9.949, 6.577, 15.785], [9.84, 8.414, 18.714], [4.11, 1.259, 23.257], [0.61, 6.511, 23.267], [4.112, 10.391, 21.786], [8.035, 7.245, 15.841], [7.611, 6.51, 23.262], [2.362, 4.029, 21.501], [7.954, 3.513, 15.79], [9.315, 5.51, 17.491], [10.672, 2.614, 15.807], [4.54, 3.567, 17.083], [0.614, 3.7, 23.316], [2.107, 10.577, 17.445], [5.86, 7.805, 22.893], [0.61, 10.393, 21.787], [6.242, 7.435, 16.709], [7.61, 3.7, 23.318], [2.836, 2.651, 16.223], [0.61, 8.953, 23.316], [9.358, 1.306, 21.306], [4.2, 0.166, 19.643], [2.528, 6.255, 19.012], [2.929, 4.881, 17.498], [1.951, 7.961, 18.277], [7.874, 4.065, 17.662], [9.248, 6.631, 19.207], [9.36, 7.806, 22.893], [9.362, 6.557, 21.308], [4.112, 6.51, 23.265], [5.86, 2.554, 22.892], [5.858, 1.305, 21.306], [0.61, 1.26, 23.259], [2.378, 1.201, 19.083], [7.609, 8.951, 23.317], [7.238, 7.306, 18.579], [5.858, 6.553, 21.309], [7.385, 0.218, 19.558], [9.361, 2.554, 22.892], [2.36, 7.807, 22.896], [0.962, 5.269, 15.884], [7.799, 5.152, 19.687], [0.611, 5.145, 21.793], [5.862, 9.276, 21.5], [4.112, 5.143, 21.791], [7.612, 1.258, 23.263], [9.25, 0.792, 19.05], [7.611, 5.142, 21.791], [2.36, 6.557, 21.312], [2.361, 2.554, 22.888], [7.612, 10.392, 21.789], [4.111, 3.7, 23.316], [5.664, 8.964, 19.163], [4.565, 4.143, 15.009], [0.707, 9.273, 17.609], [0.636, 0.084, 19.647], [1.908, 1.187, 14.653], [9.776, 6.564, 13.798], [5.753, 9.31, 16.851], [6.668, 5.185, 14.693], [10.862, 8.332, 15.976], [5.829, 1.442, 10.468], [10.209, 0.984, 13.66], [3.196, 6.056, 15.138], [3.861, 2.53, 18.793], [6.067, 5.24, 17.077], [8.777, 9.038, 14.564], [1.372, 3.59, 16.843]]}, "run_times": ["melt and quench of 2 cells with the learned potential PET-MAD, 64 runs (160 atoms): 1,994 to 6,026 s each on 4 vCPUs (AMD EPYC, Intel Xeon).", "r²SCAN relaxation, 127 runs (160 atoms): 106 to 1,113 s each on 16 vCPUs (AMD EPYC, Intel Xeon).", "HSE06 single point, 4 runs (160 atoms): 590 to 739 s each on 16 vCPUs (AMD EPYC, Intel Xeon)."]}